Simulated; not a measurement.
{"step": "AlH3(N(CH3)3)* → AlH2(N(CH3)3)* + H*", "covered_by": "Al*, 13 in the cell, or 14.3 a nm²", "face": "CoAl(110)", "about": "Part of a network of reactions for the thermal atomic layer deposition of CoAl on itself. The slab was cut from the crystal at rev-vdW-DF2's lattice (a = 2.839 Å), and is 6.2 Å thick, with its lowest 50% of atoms held and Al and Co outermost. It's the face that NiAl and RhAl have lowest in rev-vdW-DF2, and its surface energy is 5% above that of CoAl's own lowest, (210), at the middle of the film's range of chemical potentials. In rev-vdW-DF2's tests of this slab with Cl, CO and an adatom, a finer k-mesh than the energies' moved an energy of adsorption by up to 0.02 eV (0.8%), a wider cell (where the site was the same) by 0.006 eV (0.3%), and more held layers by 0.04 eV (1.9%), where the percentages are of those energies' mean size. The clean slab has no moment in rev-vdW-DF2, but r²SCAN+rVV10 has a magnetic state that is 41 meV an atom lower, which isn't used.", "method": "Plane-wave PAW DFT in our DFT code. rev-vdW-DF2 made the structures and vibrations, from starts that learned potentials proposed, and r²SCAN+rVV10, optB88-vdW and RPBE are single points on those structures. optB88-vdW is close kin to rev-vdW-DF2, so their agreement shows little. RPBE has no dispersion, so it binds large fragments too weakly, to the slab and to each other. A star marks what is adsorbed. Energies are electronic, with no zero-point energy unless they say so. PET-MAD ran with D3 dispersion. The slab is Al32Co32, with its lowest 32 atoms held, in a cell of 0.91 nm² by 27.5 Å, with a dipole correction. Its k-mesh is 2×2 shifted for structures and 3×3 shifted for energies, which are extrapolated from a Gaussian smearing of 0.2 eV. Each energy had a search for lower electronic states. rev-vdW-DF2's also tested for a magnet, and the other methods have spin only where it found one. In a bond or a structure the slab's atoms are marked (s) and the layer's (l), and z is from the slab's highest atom under the layer alone. Atoms count as bonded within 1.22 times the sum of their covalent radii plus 0.1 Å, and hollows of different stacking aren't told apart. Wavenumbers are with the slab held still, so by the reduced mass the stretch of a bond to one of its atoms is too low, by up to about half where that atom is much the lighter. The layer is held still too, so the stretch of a heavy atom's bond to one of its light atoms can be several times too low. The layer serves as the surface. Its atoms stay near their places in the lowest arrangement found in which all touch the slab, and none of the slab's moves by over about 1.8 Å. Each energy is taken against that layer alone. Whatever the equation names is added to the whole layer. Whether such a layer would form, or last at a process's temperature, isn't tested here. Each reactant and product is at its lowest found, in a cell of its own with the whole layer.", "the_layer_alone_in_rev-vdW-DF2": {"copies_by_their_bonds": {"Al to 2 Al and 2 Co": 8, "Al to 2 Al": 3, "no bond to the slab": 2}, "contacts_of_bonding_length_between_copies": {"Al–Al": 30}}, "search": "The learned potential PET-MAD began 18 scans and 40 guesses with the bonds half made, and refined the lowest. DFT tried 3 of its lowest paths, and a lower one may exist. Moves between sites are taken to be faster than the step.", "known_errors": ["Against 15 barriers of small molecules on Ru, Rh, Ir and NiAl, derived from measurements (three are those of functionals that match molecular beams, one of them RPBE), the mean absolute error was 0.41 eV (46% of the mean size) in rev-vdW-DF2, 0.50 (55%) in r²SCAN+rVV10, 0.35 (39%) in optB88-vdW and 0.16 (18%) in RPBE. On average rev-vdW-DF2 put the 7 from the gas 0.56 eV (77%) too low, the 5 splittings on the surface 0.29 eV (31%) too low and the 3 recombinations 0.28 eV (22%) too high. In rev-vdW-DF2, 29 differences between them of over 0.2 eV (0.87 on average) were 58% off, and 86% had the right sign. So rev-vdW-DF2 missed our pass mark (0.2 eV and 25%, with differences under 50% off and 85% right in sign). RPBE met it. Trends between faces are barely tested. No measured case had a halogen, a precursor or a large ligand, or was on Mo or a silicide.", "In all 26 whole reactions that were checked against tabulated enthalpies (of metal halides, carbonyls and RuO₄), all four methods put the way from the gaseous precursor to the film too far uphill, by a mean 1.6 to 1.9 eV a molecule (47% to 57% of the mean size). Their spread doesn't show this error, and how it's shared among the steps is unknown.", "That check is of clean faces. Among spectators only two values were checked, water's binding among O on Ru and CO's barrier to burning among O on Rh (with 0.44 of a layer, against the measured 0.5), and the mean absolute error was 0.18 eV (20% of the mean size) in rev-vdW-DF2, 0.33 (37%) in r²SCAN+rVV10, 0.18 (21%) in optB88-vdW and 0.27 (30%) in RPBE. These are too few for a pass.", "A lower arrangement may exist. A fragment that is no step's reactant has seldom had such a start.", "Of 161 random states and tops on covered faces, a search twice as long from another seed found one lower by over 0.1 eV for 29 (18%), by 1.12 eV at most, and only a higher one for 25. It found one for 1 of the 2 that had none.", "In 14 random cases with no spin in the narrower cells, VASP's r²SCAN+rVV10 gave the saddles' heights over their two ends within 0.008 eV of this program's on average (1.0% of their mean size), and 0.04 eV at worst."], "outcome": "The top is a saddle that was converged on DFT's forces, with a negative curvature along its mode. DFT relaxations from its two sides gave the structures before and after it. Those could stop at 0.05 eV/Å, so either may be a shelf and no true minimum.", "top_above_the_reactants_eV": {"covered": {"r²SCAN+rVV10": 0.43, "optB88-vdW": 0.5, "RPBE": 0.56}, "clean": {"rev-vdW-DF2": 0.04, "r²SCAN+rVV10": 0.05, "optB88-vdW": 0.05, "RPBE": 0.04}}, "top_above_the_free_molecule_eV": {"covered": {"r²SCAN+rVV10": -1.43, "optB88-vdW": -1.24, "RPBE": -0.42, "signs": "agree"}, "clean": {"rev-vdW-DF2": -3.4, "r²SCAN+rVV10": -3.87, "optB88-vdW": -3.24, "RPBE": -2.44}}, "rise_of_the_top_from_the_clean_face_eV": {"r²SCAN+rVV10": 2.44, "optB88-vdW": 2.0, "RPBE": 2.02, "signs": "agree"}, "rates": {"about": "By transition-state theory, at kT/h over the highest in free energy of the top and the two sides, with no tunnelling, diffusion or count of equivalent paths. Where two fragments meet, a constant is per site, and is to be multiplied by both coverages. The adsorbate's atoms vibrate harmonically on a rigid slab, with imaginary modes and those under 50 cm⁻¹ raised to that, which understates the entropy of what is loosely bound. They leave out the layer's own vibrations and the entropy of its arrangements. The products apart have no energy here, so no rise to them is counted.", "°C": [200, 300, 400], "forward": {"rev-vdW-DF2_zero_point_change_to_the_top_eV": -0.06, "rev-vdW-DF2_prefactor_over_the_top_at_300_°C_per_s": "2.9e+13", "log10_rate_constant_per_s": {"rev-vdW-DF2": [9.0, 9.9, 10.5], "r²SCAN+rVV10": [9.5, 10.2, 10.8], "optB88-vdW": [8.7, 9.6, 10.3], "RPBE": [8.1, 9.1, 9.8], "range": [1.4, 1.1, 1.0], "range_without_RPBE": [0.8, 0.6, 0.5]}}, "from_the_gas": {"about": "Of an ideal gas that is trapped at every collision, and then either leaves or takes this step, on 15 sites a nm².", "collisions_per_site_and_s_at_10_Pa": [8600.0, 7800.0, 7200.0], "log10_chance_per_collision": {"rev-vdW-DF2": [0.0, 0.0, 0.0], "r²SCAN+rVV10": [0.0, 0.0, 0.0], "optB88-vdW": [0.0, 0.0, 0.0], "RPBE": [-0.3, -0.7, -1.1], "range": [0.3, 0.7, 1.1], "range_without_RPBE": [0.0, 0.0, 0.0]}}}, "in_rev-vdW-DF2": {"apart": {"AlH3(N(CH3)3)*": "Al to 4 Al; H to 1 Al (×3)", "H*": "H to 1 Al"}, "along_the_path": {"before": {"eV_against_the_top_on_the_structures_mesh": -0.05, "parting_Al1–H16_Å": 1.88, "bonded": "Al to 3 Al; H to 1 Al (×2)"}, "top": {"eV_against_the_top_on_the_structures_mesh": 0.0, "parting_Al1–H16_Å": 2.09, "bonded": "Al to 3 Al; H to 1 Al (×2)"}, "after": {"eV_against_the_top_on_the_structures_mesh": -0.08, "parting_Al1–H16_Å": 2.7, "bonded": "Al to 2 Al; H to 1 Al; H to 2 Al"}}, "at_the_top": {"bonds_to_the_slab_Å": {"Al1–Al(l)": [2.62, 2.71, 3.15], "H15–Al(l)": [1.7], "H16–Al(l)": [1.69]}, "own_bonds_Å": {"Al1–N6": 2.1, "C2–N6": 1.48, "N6–C7": 1.49, "N6–C11": 1.49, "Al1–H15": 1.92, "Al1–H17": 1.6}, "bader_charge_e": "not given, as its basins were doubtful", "work_function_eV": {"the_layer_alone": 4.09, "with_it": 2.85}, "wavenumbers_cm-1": "198i 50 54 71 94 155 166 236 240 254 293 303 314 411 414 447 492 580 601 666 801 836 973 982 1031 1081 1081 1208 1223 1223 1383 1388 1416 1422 1425 1428 1432 1443 1451 1451 1455 1797 2914 2917 2924 2988 2996 3014 3035 3043 3049", "structure_Å": "Al1 0.00 0.00 4.25; C2 0.97 -0.10 7.01; H3 -0.10 -0.11 7.28; H4 1.56 -0.54 7.83; H5 1.28 0.93 6.84; N6 1.16 -0.89 5.77; C7 0.76 -2.30 6.01; H8 -0.29 -2.34 6.32; H9 1.40 -2.73 6.80; H10 0.89 -2.88 5.09; C11 2.60 -0.87 5.39; H12 2.92 0.17 5.22; H13 2.75 -1.44 4.46; H14 3.21 -1.32 6.19; H15 -1.53 -0.98 4.89; H16 1.54 1.24 3.56; H17 -0.43 1.37 4.96; Al(l) -2.18 -1.34 3.36; Al(l) 0.23 -1.22 1.95; Al(l) 1.96 0.90 1.96"}}, "doubts": ["Some of these results are doubtful; see the notes after them."], "notes_on_the_results": {"doubts": ["On PET-MAD 21 of 112 starts of AlH3(N(CH3)3)* on the clean face broke up, so it may split as it lands. Its state is only the lowest that stayed whole."]}, "run_times": ["a search for a fragment's layers with the learned potential PET-MAD (84 atoms): 1,540 s on 16 vCPUs (AMD EPYC).", "anneals by molecular dynamics, and relaxations with a learned potential, and not DFT (77 atoms): 107 s on one shared H100.", "relaxations with a learned potential, and not DFT (77 atoms): 1 s on one shared H100.", "rev-vdW-DF2 relaxation of a slab in our DFT code, 5 runs (77 atoms): 29 to 51 s each on 16 vCPUs (AMD EPYC).", "rev-vdW-DF2 single point on a slab in our DFT code, with a search for lower electronic states, 4 runs (77 to 94 atoms): 37 to 533 s each on 16 vCPUs (AMD EPYC, Intel Xeon).", "a search for a fragment's poses with the learned potential PET-MAD (94 atoms): 1,122 s on 16 vCPUs (AMD EPYC).", "a search for a step's saddles with the learned potential PET-MAD (94 atoms): 1,328 s on 16 vCPUs (Intel Xeon).", "rev-vdW-DF2 search for a saddle and its ends in our DFT code, with the learned potential PET-MAD choosing the steps (94 atoms): 684 s on 16 vCPUs (AMD EPYC).", "r²SCAN+rVV10 single point on a slab in our DFT code, with a search for lower electronic states, 2 runs (77 to 94 atoms): 117 to 196 s each on 16 vCPUs (AMD EPYC, Intel Xeon).", "optB88-vdW single point on a slab in our DFT code, with a search for lower electronic states, 2 runs (77 to 94 atoms): 34 to 39 s each on 16 vCPUs (AMD EPYC).", "RPBE single point on a slab in our DFT code, with a search for lower electronic states, 2 runs (77 to 94 atoms): 24 to 67 s each on 16 vCPUs (AMD EPYC, Intel Xeon).", "rev-vdW-DF2 force constants of an adsorbate by finite differences in our DFT code, 3 runs (94 atoms): 275 to 578 s each on 16 vCPUs (AMD EPYC, Intel Xeon)."]}